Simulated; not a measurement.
{"formula": "C4H6N4O2", "space_group": "Cmcm", "property": "electric field gradients and quadrupole couplings", "method": {"name": "r²SCAN+rVV10", "program": "dft", "known_error": "In our tests on 74 crystals, 83 quadrupole couplings of various elements lay typically 10% from the measured ones, and within 25% four times in five, though small ones can be far off."}, "notes": ["The gradients are for atoms at rest. Vzz is the tensor's principal value of largest size. A coupling is the size of eQVzz/h, for the isotope's tabulated quadrupole moment Q (Stone, IAEA, INDC(NDS)-0833, 2021). A site's number counts its element's sites in the structure's order.", "Our tests had no ²H, and no ¹⁴N in a molecule. Where water or a CH₃, NH₃ or NH₄ group turns, a measured coupling is an average, and can be far smaller.", "The remaining notes are on the crystal's structure and ground state.", "In a crystal of molecules, the gap in r²SCAN+rVV10 was typically 35 to 45% narrower than by G₀W₀ in our tests."], "caution": "Some of these results are doubtful; see the notes after them.", "values": {"sites": {"C1": {"Vzz_1e21_V_per_m2": 2.69, "asymmetry": 0.28}, "C2": {"Vzz_1e21_V_per_m2": -2.82, "asymmetry": 0.55}, "H1": {"Vzz_1e21_V_per_m2": 2.67, "asymmetry": 0.03, "isotope": "2H", "quadrupole_coupling_size_MHz": 0.185, "highest_NQR_line_MHz": 0.14}, "H2": {"Vzz_1e21_V_per_m2": 2.86, "asymmetry": 0.23, "isotope": "2H", "quadrupole_coupling_size_MHz": 0.198, "highest_NQR_line_MHz": 0.16}, "O": {"Vzz_1e21_V_per_m2": 11.7, "asymmetry": 0.88, "isotope": "17O", "quadrupole_coupling_size_MHz": 7.21, "highest_NQR_line_MHz": 1.95}, "N": {"Vzz_1e21_V_per_m2": -9.1, "asymmetry": 0.29, "Vzz_axis": "at 86° to the line to its nearest atom, an H", "isotope": "14N", "quadrupole_coupling_size_MHz": 4.5, "highest_NQR_line_MHz": 3.7}}}, "structure": {"cell": {"a": 7.403, "b": 6.997, "c": 10.548}, "sites": [["C", "8f", 0, 0.2019, 0.0679], ["C", "8g", 0.1057, 0.0508, 0.25], ["H", "8g", 0.1655, 0.9088, 0.25], ["H", "16h", 0.2231, 0.3377, 0.5974], ["O", "8f", 0, 0.2801, 0.5381], ["N", "16h", 0.1493, 0.1519, 0.1345]], "relaxed_in": "r²SCAN+rVV10", "starting_structure": "a measured one from the Crystallography Open Database"}, "ground_state": {"method": "r²SCAN+rVV10", "program": "dft", "energy_above_hull_meV_per_atom": 77, "magnetic_order": "none"}, "notes_on_the_results": {"notes": ["By Löwdin's projections, N's p orbital along the axis of Vzz holds 1.67 electrons, and the two across it 1.23 each on average. These counts move charge from anions to cations, so they compare only between sites with like neighbours, and to about 0.03 electron. In our tests such counts followed large changes of a gradient, but not always those of about 10%.", "Where the asymmetry is near 1, Vzz's sign and axis say little.", "The remaining notes are on the crystal's structure and ground state.", "Its volume ends 7% smaller and its cell's b ends 7% shorter than in the measured structure from which it began. The calculation leaves out thermal and zero-point expansion."]}, "run_times": {"this_property": ["r²SCAN+rVV10 single point with electric field gradients (32 atoms, 144 k-points): 7 s on 16 vCPUs (AMD EPYC).", "r²SCAN+rVV10 single point (32 atoms, 144 k-points): 9 s on 16 vCPUs (AMD EPYC).", "Together these used 4.3 vCPU-minutes."]}}